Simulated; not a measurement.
{"formula": "Ta2CrB6", "space_group": "P6/mmm", "property": "magnetic moments under pressure", "method": {"name": "r²SCAN, from cells of slightly less and more volume with the shape and atoms relaxed, at 0 K", "program": "dft", "known_error": "In our tests of r²SCAN on three strongly magnetic metals, the net moment's fall with pressure was within 12% of the measured one in two of them, but three times too small in YFe₂, and in 29 crystals whose d ln m/d ln V was 1 or more, another meta-GGA found no magnetic order in half, and typically differed by a factor of two in the rest."}, "notes": ["The values leave out spin–orbit coupling.", "The remaining notes are on the crystal's structure and ground state.", "r²SCAN puts the magnetic metals Cr, Fe and Co too low in energy beside many of their compounds, so one that has been made can seem unstable, most of all where that element is among its competing phases.", "r²SCAN can give a metal moments that are too large, or that the real one lacks, and can choose the wrong order."], "values": {"log_moment_slope_with_log_volume": 1.61, "hydrostatic_bulk_modulus_GPa": 268}, "structure": {"cell": {"a": 3.066, "c": 9.673}, "sites": [["Ta", "2e", 0, 0, 0.331], ["Cr", "1a", 0, 0, 0], ["B", "2d", "1/3", "2/3", 0.5], ["B", "4h", "1/3", "2/3", 0.1568]], "relaxed_in": "r²SCAN", "starting_structure": "a calculated one, made by putting other elements into a structure from the Materials Project or the Crystallography Open Database and relaxing it with the learned potential PET-OMat"}, "ground_state": {"method": "r²SCAN", "program": "dft", "energy_above_hull_meV_per_atom": 35, "magnetic_order": "ferromagnetic"}, "notes_on_the_results": {"notes": ["With 2% less and more volume (steps of 0.02 in ln V), and the shape and atoms relaxed, in the same magnetic order, the pressure changes by +5.58 and −5.13 GPa, which is a bulk modulus of 268 GPa. Each 1% of volume changes a by 0.26% and c by 0.48%.", "The integral of the spin density's size, which is 0.33 μB per atom, changes by −3.25% when squeezed and by +3.21% when stretched, so d ln m/d ln V is 1.61. The net moment changes by −0.054 and +0.048 μB per formula unit."]}, "run_times": {"this_property": ["r²SCAN relaxation in a fixed cell, 7 runs (9 atoms, 1,280 k-points, spin-polarised): from 8 s to 12 s (both of those: 3 steps) on 16 vCPUs (AMD EPYC), summing to 72 s."]}}